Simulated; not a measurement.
{"formula": "K3Mo10O30", "space_group": "C2/m", "property": "sound speeds, the Debye temperature, and rough estimates of the thermal conductivity", "method": {"name": "Christoffel's equation for sound, starting from the crystal as relaxed in PBE+U (U = 4.38 eV on Mo)", "program": "dft", "in_general": "The elastic constants, from strained cells in the ground state's own method, give the speeds and the Debye temperature. Cahill's model gives the conductivity of a glass, and Slack's formula a rough one for the crystal, with no scattering calculated and the anharmonicity guessed from Poisson's ratio. In our test on 51 measured crystals, with r²SCAN's elastic constants, Slack's was typically off by a factor of 2.6, either way. The ground state's own program gives the stresses. Our own scripts fit the elastic constants to them, and apply the published formulas."}, "caution": "Some of these results are doubtful; see the notes after them.", "structure": {"cell": {"a": 19.201, "b": 7.605, "c": 10.322, "beta": 120.42}, "sites": [["K", "2a", 0, 0, 0], ["K", "4i", 0.3189, 0, 0.7695], ["Mo", "4i", 0.2777, 0, 0.3288], ["Mo", "8j", 0.0766, 0.2443, 0.4577], ["Mo", "8j", 0.1393, 0.251, 0.8459], ["O", "4e", 0.25, 0.25, 0], ["O", "4i", 0.0765, 0, 0.4879], ["O", "4i", 0.1419, 0, 0.8296], ["O", "4i", 0.1854, 0, 0.1665], ["O", "4i", 0.2559, 0, 0.4711], ["O", "4i", 0.3439, 0, 0.188], ["O", "4i", 0.4133, 0, 0.5075], ["O", "8j", 0.0404, 0.2559, 0.6462], ["O", "8j", 0.0936, 0.2801, 0.9484], ["O", "8j", 0.0941, 0.2427, 0.3118], ["O", "8j", 0.1834, 0.2588, 0.6583]], "relaxed_in": "PBE+U (U = 4.38 eV on Mo)", "starting_structure": "a measured one from the Crystallography Open Database"}, "values": {"longitudinal_sound_speed_of_a_polycrystal_in_km/s": null, "shear_sound_speed_of_a_polycrystal_in_km/s": null, "Debye_mean_of_the_sound_speeds_in_km/s": null, "highest_sound_speed_in_any_direction_in_km/s": null, "lowest_sound_speed_in_any_direction_in_km/s": null, "acoustic_impedance_of_a_polycrystal_in_MRayl": null, "Debye_temperature_from_the_elastic_constants_in_K": null, "least_lattice_thermal_conductivity_at_300_K_by_Cahill's_model_in_W/(m_K)": null, "lattice_thermal_conductivity_at_300_K_by_Slack's_formula_in_W/(m_K)": null}, "notes_on_the_results": {"notes": ["Sound, from the elastic constants by the DFT code's PBE+U: there are no speeds to give.", "Stiffness: a strain of about 1% moves atoms by up to 0.08 Å, which gains up to 3 meV per atom, so the crystal is unstable or nearly so, and there are no reliable elastic constants.", "A linear fit to the stresses all the same gives, in GPa, C₁₁ = 33.0, C₁₂ = 17.6, C₁₃ = 29.7, C₂₂ = 206, C₂₃ = 22.6, C₃₃ = 100, C₄₄ = 43.5, C₅₅ = 28.3, C₆₆ = 10.2, C₁₅ = 9.7, C₂₅ = 0.4, C₃₅ = 32.2, C₄₆ = 10.0 (atoms relaxed under strains of about 1%, x along a and y in the plane of a and b). Hill's mean of those gives a bulk modulus of 40.1 GPa and a shear modulus of 25.0 GPa. These numbers may be far off, and don't count as results."]}, "run_times": {"this_calculation": ["PBE+U relaxation in a fixed cell for the elastic constants, 5 runs (43 atoms, 180 k-points, spin-polarised): from 9.0 min (3 steps) to 24 min (9 steps) on 16 vCPUs, summing to 73 min.", "PBE+U relaxation in a fixed cell for the elastic constants, 4 runs (43 atoms, 180 k-points, spin-polarised): from 20 min (16 steps) to 32 min (15 steps) on 32 vCPUs (AMD EPYC), summing to 99 min.", "PBE+U single point for the elastic constants (43 atoms, 180 k-points, spin-polarised): 4.5 min on 16 vCPUs (Intel Xeon).", "Together these used 73 vCPU-hours."]}}